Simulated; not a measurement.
{"formula": "BaSi6", "space_group": "Cmcm", "property": "plasma frequency and Fermi velocity", "method": {"name": "r²SCAN", "program": "The DFT code and BoltzTraP2 26.3.1", "known_error": "In our tests on 28 metals, its plasma frequencies missed the measured ones by 13% in the median and were mostly too high, most of all in the magnets Fe and FeSn, at 1.7 and 2.6 times the measured."}, "notes": ["BoltzTraP2 interpolated the bands from 350 irreducible k-points. The sums over the Fermi surface are at 300 K, without spin–orbit coupling. The plasma frequency is Drude's, unscreened. All electrons are taken to have one mean free path λ, which isn't calculated. Correlations that make electrons heavier are left out.", "The remaining notes are on the crystal's structure and ground state.", "The measured crystal that matches it was made under high pressure, and may be only metastable at normal pressure."], "values": {"plasma_frequency_eV": 4.39, "rms_fermi_velocity_1e5_m_per_s": 6.64, "resistivity_times_mean_free_path_1e-16_ohm_m2": 19.4, "lowest_plasma_frequency_eV": 2.41, "highest_plasma_frequency_eV": 6.7, "resistivity_times_mean_free_path_along_best_axis_1e-16_ohm_m2": 9.57, "resistivity_times_mean_free_path_along_worst_axis_1e-16_ohm_m2": 46.1}, "structure": {"cell": {"a": 4.448, "b": 10.472, "c": 12.054}, "sites": [["Ba", "4c", 0, 0.2214, 0.25], ["Si", "8f", 0, 0.0615, 0.6482], ["Si", "8f", 0, 0.2538, 0.538], ["Si", "8f", 0, 0.4771, 0.5971]], "relaxed_in": "r²SCAN", "starting_structure": "a measured one from the Crystallography Open Database"}, "ground_state": {"method": "r²SCAN", "program": "dft", "energy_above_hull_meV_per_atom": 104, "magnetic_order": "none"}, "notes_on_the_results": {"notes": ["The plasma frequency is 6.70 eV along a, 2.65 along b and 2.41 along c, with a root mean square of 4.39.", "The resistivity times λ is 9.57 × 10⁻¹⁶ Ω m² along a, 34.9 along b and 46.1 along c, with a harmonic mean of 19.4."]}, "run_times": {"this_property": ["r²SCAN single point with band energies, 5 runs (14 atoms, 180 k-points): from 7 s (bands at 68 k-points) to 15 s (bands at 350 k-points) on 16 vCPUs (AMD EPYC), summing to 59 s.", "BoltzTraP2, band interpolation and Boltzmann transport, 3 runs (14 atoms, 7 bands): from 3 s (68 irreducible k-points) to 4 s (350 irreducible k-points) on 4 vCPUs (AMD EPYC), summing to 11 s.", "Together these used 16 vCPU-minutes."]}}